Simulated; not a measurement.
{"formula": "MgSe2", "space_group": "P6_3/mmc", "property": "Bader charges", "method": {"name": "r²SCAN+rVV10, with Bader's analysis of the density", "program": "our DFT code", "known_error": "In our tests on over 100 crystals, our DFT code's and VASP's mean charges of an element differed by 0.01 e in the median, and by about 0.3 e at most, in perchlorates, where our DFT code's match a calculation with all the electrons."}, "notes": ["A Bader charge is not an oxidation state: in a salt it's usually smaller, and in an alloy it also counts how the atoms share the space.", "Our own script averages the atoms' charges, and gives any maximum of the density on a bond between two like atoms of a non-metal or metalloid to those atoms."], "caution": "The crystal's structure or ground state is in some doubt; see the notes after the results.", "structure": {"cell": {"a": 4.151, "c": 9.848}, "sites": [["Mg", "2a", 0, 0, 0], ["Se", "4f", "1/3", "2/3", 0.1293]], "relaxed_in": "r²SCAN+rVV10", "starting_structure": "a calculated one from the Alexandria database"}, "values": {"mean_charges_e": {"Mg": 1.67, "Se": -0.83}, "mean_basin_volumes_Å3": {"Mg": 6.2, "Se": 33.6}}, "ground_state": {"method": "r²SCAN+rVV10", "program": "our DFT code", "energy_above_hull_meV_per_atom": 131, "magnetic_order": "none"}, "notes_on_the_results": {"notes": ["The remaining notes are on the crystal's structure and ground state.", "The crystal lies 131 meV per atom above another structure of this formula, one from the Materials Project in space group Pa-3.", "In r²SCAN+rVV10, a gap as narrow as this crystal's is often half the real one, or less."]}, "run_times": {"this_property": ["Our DFT code, r²SCAN+rVV10 single point with Bader charges (6 atoms, 324 k-points): 17 s on 4 vCPUs (Intel Xeon)."]}}